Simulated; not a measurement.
{"formula": "Sr(BF4)F", "space_group": "C2/c", "property": "lattice thermal conductivity", "of": {"temperature_K": 300}, "method": {"name": "harmonic phonons by finite displacements in r²SCAN", "program": "Our DFT code for the forces and phonopy 4.13 for the interpolation, with our own scripts for the force constants and sums", "known_error": "In our tests of r²SCAN, 11 of 136 crystals with a measured structure had an imaginary mode, and in 7 crystals whose lowest mode was at 20i to 73i cm⁻¹, VASP's lay within 9 cm⁻¹ of it."}, "notes": ["Wavevectors q are in the reciprocal axes of the conventional cell.", "The remaining notes are on the crystal's structure and ground state.", "The gap of a halide in r²SCAN is typically 25 to 35% too narrow, by our tests."], "caution": "Some of these results are doubtful; see the notes after them.", "structure": {"cell": {"a": 8.588, "b": 7.934, "c": 8.4, "beta": 117.6}, "sites": [["Sr", "4c", 0.25, 0.25, 0], ["B", "4e", 0, 0.1382, 0.25], ["F", "4e", 0, 0.6653, 0.25], ["F", "8f", 0.0869, 0.2388, 0.1799], ["F", "8f", 0.1227, 0.0357, 0.3872]], "relaxed_in": "r²SCAN", "starting_structure": "a calculated one from the Alexandria database"}, "values": {"conductivity_W_per_m_K": null}, "ground_state": {"method": "r²SCAN", "program": "our DFT code", "energy_above_hull_meV_per_atom": 99, "magnetic_order": "none"}, "notes_on_the_results": {"notes": ["No conductivity was calculated, since the Boltzmann equation needs every phonon to be real.", "There are imaginary modes at 2 of the 6 wavevectors that were calculated. The lowest calculated mode is 20i cm⁻¹ at the zone-boundary point q = (1, 0, 0). It has 49% of its kinetic energy on F and 48% on Sr. F moves furthest. So the crystal would probably distort at 0 K, unless zero-point motion prevents it. Heat can make such a structure stable, which harmonic phonons can't show."]}, "run_times": {"this_property": ["Our DFT code, r²SCAN single point, 27 runs (14 atoms, 4×4×4 k-mesh): 24 to 40 s each on 4 vCPUs (Intel Xeon), summing to 16 min.", "Our DFT code, r²SCAN single point, 80 runs (28 atoms, 32 k-points): 8 to 54 s each on 16 vCPUs, summing to 22 min.", "Our DFT code, r²SCAN DFPT permittivity and Born charges with their ground state (14 atoms, 36 k-points, further k-points of its own for the field's response): 9 s on 16 vCPUs (Intel Xeon).", "phonopy, phonon spectrum and thermal properties from given force constants (14 atoms): 11 s on 4 vCPUs (Intel Xeon).", "phonopy, phonon density of states from given force constants (14 atoms): 3 s on 4 vCPUs (AMD EPYC).", "Together these used 7.1 vCPU-hours."]}}